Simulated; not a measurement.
{"formula": "Y2HfInN", "space_group": "P4/mmm", "property": "magnetic ground state among collinear orders", "method": {"name": "r²SCAN", "program": "dft", "known_error": "On metals with no moment on V to Ni or in an f shell in our tests, it told rightly whether a magnet has a net moment or is an antiferromagnet in 4 of 7, gave moments to 7 of 18 that have no magnetic order, and made weak magnets' moments several times too large. Its competing phases and elements may have used any of our builds. Put on one zero, their energies agreed within 0.13 meV per atom in nine of ten, but about one magnetic run in fifty ended in another state."}, "notes": ["The moments are spins alone, and a site's is that within a sphere whose radius is about 0.4 of its atom's shortest bond.", "The values with spin–orbit coupling rest on a further run, with no atom moved and the spins started along c. All the others leave it out.", "The polarisation is averaged over about 0.1 eV.", "r²SCAN can give a metal moments that are too large, or that the real one lacks, and can choose the wrong order."], "caution": "Some of these results are doubtful; see the notes after them.", "values": {"magnetic_order": "ferromagnetic", "kind_of_order_is_decided_in_this_method": false, "net_moment_μB_per_formula_unit": 0.81, "magnetisation_T": 0.091, "site_moments_μB": {"Y": 0.04, "Hf": 0.17, "In": -0.04}, "spin_polarisation_at_fermi_level_percent": 15, "with_spin_orbit": {"sizes_of_spin_moments_μB": {"Hf": 0.16}, "net_spin_moment_μB_per_formula_unit": 0.75}, "without_it_on_the_same_k_points": {"sizes_of_spin_moments_μB": {"Hf": 0.16}, "net_spin_moment_μB_per_formula_unit": 0.76}, "list_of_orders": [{"order": "parallel spins", "energy_meV_per_magnetic_atom": 0}, {"order": "spins opposed in half of the Hf–Hf pairs at 4.87 Å", "energy_meV_per_magnetic_atom": 17.8}, {"order": "no moments", "energy_meV_per_magnetic_atom": 25}]}, "structure": {"cell": {"a": 4.867, "c": 4.385}, "sites": [["Y", "2e", 0, 0.5, 0.5], ["Hf", "1a", 0, 0, 0], ["In", "1c", 0.5, 0.5, 0], ["N", "1b", 0, 0, 0.5]], "relaxed_in": "r²SCAN", "starting_structure": "a calculated one from the Alexandria database"}, "ground_state": {"method": "r²SCAN", "program": "dft", "energy_above_hull_meV_per_atom": 112}, "notes_on_the_results": {"notes": ["By their coarse meshes of k-points, the list's energies can be several meV off.", "The magnetic order is undecided, since the lowest states are too close to rank with confidence. One of them has opposed spins and no net moment, and the values are for another. The pairs that N bridges at over 140° are Hf–N–Hf at 4.39 Å (180°).", "This is the lowest state found from eight collinear starts. The list's distances and energies, per Hf, are from rougher runs with fewer k-points, on the structure relaxed from parallel spins. With the two compared states relaxed and with the full k-points, the best other state lies 3.3 meV per Hf higher. Most of the moment lies outside the spheres of the atoms that count as magnetic, so these energies aren't couplings between those atoms' spins."]}}